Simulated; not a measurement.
{"formula": "Ra3Y2Cu2PtO10", "space_group": "C2/m", "property": "band gap", "method": {"name": "HSE06, without phonons or spin–orbit coupling, but for the values that name the coupling", "program": "dft", "known_error": "In our tests on nine magnetic oxides of copper, HSE06's gap was always wider than the measured one, by 1.4 eV on average."}, "notes": ["HSE06's band edges were sought on its k-mesh, at points where the ground state's bands lie at or near their edges, and where its own levels pointed to a narrower gap. So a place that symmetry doesn't fix is usually taken from those bands, and is only rough.", "Excitations within a partly filled d shell can absorb light far below this gap.", "That is with the moments along c, and is only an estimate, since a magnet's band edges may be other states in the two methods.", "Coordinates of k are in the reciprocal axes of the conventional cell.", "The remaining notes are on the crystal's structure and ground state.", "Nearly all the compounds of Ra from which the hull is built are copies of like elements' compounds, so a missing competing phase is likelier than usual.", "r²SCAN can choose the wrong magnetic order, or give one to a crystal that really has none."], "structure": {"cell": {"a": 12.655, "b": 5.926, "c": 7.431, "beta": 105.31}, "sites": [["Ra", "2a", 0, 0, 0], ["Ra", "4i", 0.1527, 0, 0.5382], ["Y", "4i", 0.3109, 0, 0.1251], ["Cu", "4i", 0.4086, 0, 0.7975], ["Pt", "2d", 0, 0.5, 0.5], ["O", "4i", 0.3356, 0, 0.4478], ["O", "8j", 0.0159, 0.2869, 0.7196], ["O", "8j", 0.1852, 0.2739, 0.1291]], "relaxed_in": "r²SCAN", "starting_structure": "a guess, made by putting other elements into another crystal's structure, with its cell estimated from like compounds, by learned potentials and a fit to DFT's volumes"}, "values": {"band_gap_eV": 3.33, "gap_type": "indirect", "valence_top_at": "Γ", "conduction_bottom_at": "near k = (1, 0.2, 0)", "least_direct_gap_eV": 3.41, "least_direct_gap_at": "Γ", "band_gap_with_spin_orbit_eV": 3.3, "sizes_of_the_largest_moments_within_atomic_spheres_μB": {"Cu": 0.69}}, "ground_state": {"method": "r²SCAN", "program": "dft", "energy_above_hull_meV_per_atom": 0, "band_gap_eV": 1.43, "band_gap_with_spin_orbit_eV": 1.39, "magnetic_order": "antiferromagnetic"}, "notes_on_the_results": {"notes": ["The gap with spin–orbit coupling is HSE06's, less the 0.03 eV that the coupling takes from the gap in r²SCAN on this structure."]}, "run_times": {"this_property": ["HSE06 single point with band energies (18 atoms, 30 k-points, bands at 5 k-points, spin-polarised): 60 s on 32 vCPUs (Intel Xeon)."]}}